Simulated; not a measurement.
{"formula": "Pu2Pt4GaSi3", "space_group": "P-4m2", "property": "electric field gradients and quadrupole couplings", "method": {"name": "r²SCAN", "program": "dft", "known_error": "These runs use the DFT code's usual PAW data, as the ground state did."}, "notes": ["The gradients are for atoms at rest. Vzz is the tensor's principal value of largest size. A coupling is the size of eQVzz/h, for the isotope's tabulated quadrupole moment Q (Stone, IAEA, INDC(NDS)-0833, 2021). A site's number counts its element's sites in the structure's order.", "Spin–orbit coupling is left out, which can move the gradients at and beside Pu and Pt. In our tests it moved some heavy elements' by next to nothing, and Bi's in Bi₂Se₃ by over half.", "The gradients are those of the magnetic state, whose order, uneven filling of the orbitals or slight distortion can give a site a gradient or an asymmetry that the structure's symmetry forbids. Where it makes a site's atoms differ, the largest is given. An NQR line leaves out the hyperfine field of that order, which would split it.", "The remaining notes are on the crystal's structure and ground state.", "A partly filled 5f shell has several states in r²SCAN, and a calculation can end in one that is up to 0.1 eV per atom above the lowest, with another gap and another ranking of the magnetic orders. In our tests, r²SCAN's volumes for metals with moments on plutonium ran from 6% too small to 10% too large.", "The ground state's moments on plutonium are the spins alone, without the orbital moments that spin–orbit coupling brings. The real moments on plutonium, and their order, may be quite different, and in many such metals they vanish.", "DFT can miss strong correlation in the 5f bands of plutonium, so the real states at the Fermi level may be quite different.", "r²SCAN can give a metal moments that are too large, or that the real one lacks, and can choose the wrong order."], "caution": "Some of these results are doubtful; see the notes after them.", "values": {"sites": {"Pu": {"Vzz_1e21_V_per_m2": null}, "Pt1": {"Vzz_1e21_V_per_m2": -5.11, "asymmetry": 0.17, "Vzz_axis": "along c"}, "Pt2": {"Vzz_1e21_V_per_m2": -6.7, "asymmetry": 0.12, "Vzz_axis": "along c"}, "Pt3": {"Vzz_1e21_V_per_m2": 6.71, "asymmetry": 0.48, "Vzz_axis": "at right angles to c"}, "Ga": {"Vzz_1e21_V_per_m2": -4.95, "asymmetry": 0.02, "isotope": "69Ga", "quadrupole_coupling_size_MHz": 20.5, "highest_NQR_line_MHz": 10.2}, "Si1": {"Vzz_1e21_V_per_m2": -1.51, "asymmetry": 0.04}, "Si2": {"Vzz_1e21_V_per_m2": -1.06, "asymmetry": 0.12}}}, "structure": {"cell": {"a": 4.227, "c": 9.96}, "sites": [["Pu", "2g", 0, 0.5, 0.2539], ["Pt", "1a", 0, 0, 0], ["Pt", "1b", 0.5, 0.5, 0], ["Pt", "2g", 0, 0.5, 0.632], ["Ga", "1c", 0.5, 0.5, 0.5], ["Si", "1d", 0, 0, 0.5], ["Si", "2g", 0, 0.5, 0.8701]], "relaxed_in": "r²SCAN", "starting_structure": "a calculated one from the Alexandria database"}, "ground_state": {"method": "r²SCAN", "program": "dft", "energy_above_hull_meV_per_atom": 0, "magnetic_order": "antiferromagnetic"}, "notes_on_the_results": {"notes": ["In 10²¹ V/m², Vzz comes out as +8.48 (asymmetry 0.47) at Pu. That isn't given as a value, since the f shell may be partly filled, and this calculation can't be relied on for which of its orbitals are filled.", "At Pt1, a coarser mesh of k-points changes the gradient by 5%.", "By Löwdin's projections in the DFT code, Pt1's d orbitals hold 8.96 electrons, and dxy + dx²−y² − (dxz + dyz)/2 − dz² is −0.01, with z along the axis of Vzz; Pt2's d orbitals hold 8.95 electrons, and dxy + dx²−y² − (dxz + dyz)/2 − dz² is 0.00, with z along the axis of Vzz; Pt3's d orbitals hold 8.90 electrons, and dxy + dx²−y² − (dxz + dyz)/2 − dz² is −0.02, with z along the axis of Vzz. These counts move charge from anions to cations, so they compare only between sites with like neighbours, and to about 0.03 electron. A positive imbalance makes Vzz more positive, but uneven p orbitals, which aren't counted, often outweigh it.", "The gradient at Pt1, Pt2 and Pt3 is what is left of large parts that cancel.", "At Ga, Si1 and Si2, a coarser mesh of k-points may change the gradient by up to a quarter, or by 0.04 × 10²¹ V/m² where it is small.", "We haven't compared a gradient at Pt1, Pt2 and Pt3 with measurement, so the known error doesn't cover it."]}, "run_times": {"this_property": ["r²SCAN single point with electric field gradients (20 atoms, 512 k-points, spin-polarised): 8.2 min on 16 vCPUs (Intel Xeon).", "r²SCAN single point with electric field gradients on a coarser k-mesh as a check (20 atoms, 280 k-points, spin-polarised): 3.6 min on 16 vCPUs (Intel Xeon).", "r²SCAN single point (20 atoms, 280 k-points, spin-polarised): 4.6 min on 32 vCPUs (AMD EPYC).", "Together these used 5.6 vCPU-hours."]}}